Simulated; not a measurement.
{"material": "R-3m Bi(0001) on Fm-3m Au(111)", "family": "joints between two conductors", "design": {"substrate": "Au", "film": "Bi", "fit": 1}, "method": "One abrupt interface between two stoichiometric slabs in vacuum, at 0 K, with the film strained to the substrate. Each crystal was relaxed beforehand in r²SCAN+rVV10 in VASP. The learned potential PET-MAD ranked its faces and endings, and with D3 chose the arrangement, and but for a ferromagnet set the film's thinning and inner displacements and each slab's far face, which DFT holds as they are. r²SCAN+rVV10 in our DFT code (PAW, 480 eV, dipole correction) relaxed up to 6 Å on each side of the interface, and the same atoms of each slab alone, for up to three pairs of endings. The values are those of the pair with the highest work of separation less what its two cuts cost in the potential.", "check_against_measurements": {"summary": "The works were compared with published values for 30 pairs. The 6 pairs of solid elements, whose values rest on estimated surface energies, were 0.27 J/m² off (root mean square), but the 24 of a metal on a carbide, nitride or boride, mostly measured as liquid drops and then raised by 28% (the median by which the solid metals' calculated surface energies exceed their liquids' measured surface tensions), were 1.3 J/m² too high on average, and their differences hardly beat predicting none (1.15 against 1.26 J/m²). The work functions of 41 faces, nearly all of elements, were 0.31 eV off, and 0.11 eV too low on average. Works between other compounds, and the distance, are unchecked. About a fifth of the library was added after this comparison: most of its magnets, ordered alloys and semimetals, every crystal of over 24 atoms, and those with Pr, Nd or a noble gas.", "properties": {"work of separation": {"bar": "missed, with an error in a change of 1.18 J/m², against a bar of 0.45 and 1.44 for predicting no change", "least_change_taken_as_resolved": "1.45 J/m²"}, "contact potential": {"bar": "missed, with an error in a change of 0.41 eV, against a bar of 0.30 and 0.82 for predicting no change", "least_change_taken_as_resolved": "0.45 eV"}}}, "warnings": ["Nothing tests whether the two crystals would react, or whether this interface could be grown. Other faces, endings or oxygen contents can give very different values."], "substrate": {"formula": "Au", "space_group": "Fm-3m", "lattice_lengths_A": [4.112, 4.112, 4.112], "face": "(111)", "cells_in_the_ending": 1, "outer_planes_before_relaxing": "Au, Au at 2.4 Å", "bare_work_function_eV": 5.25}, "film": {"formula": "Bi", "space_group": "R-3m", "lattice_lengths_A": [4.524, 4.524, 12.052], "face": "(0001)", "cells_in_the_ending": 1, "outer_planes_before_relaxing": "Bi, Bi at 1.6 Å", "bare_work_function_eV": 3.97}, "fit": "3 cells of Bi(0001) on 7 of Au(111), with [1-100] along [2-31], in 51.2 Å² and 53 atoms; the film is strained by −1.8% and −1.8% in the plane and +2.7% along its normal", "values": {"work_of_separation_J_per_m2": 1.08, "shortest_distance_across_A": 2.79, "contact_potential_eV": -1.28}, "standard_errors": {}, "definitions": {"work_of_separation_J_per_m2": "The energy to part the interface into two relaxed slabs, with the film still strained.", "shortest_distance_across_A": "The shortest distance between an atom of the substrate and one of the film.", "contact_potential_eV": "The film's work function less the substrate's, on the bare faces that join."}, "search": ["the learned potential PET-MAD, with D3's dispersion, relaxed 32 placings, and has a work of separation of 0.95 J/m² for this one", "Bi ends, before relaxing and in one cell of its face, in Bi, Bi at 1.6 Å"], "other_endings": [], "bonding": "shortest distance across 2.79 Å (Bi–Au, the film's atom first); contacts within 1.17 times their covalent radii and 0.7 Å of both atoms' shortest: Bi–Au 13.7 per nm² at 2.79–3.11 Å", "structure": {"cell_A": [[-1.454, 7.554, 0.0], [-5.815, -5.036, 0.0], [0.0, 0.0, 35.84]], "symbols": "Au Au Au Au Au Au Au Au Au Au Au Au Au Au Au Au Au Au Au Au Au Au Au Au Au Au Au Au Au Au Au Au Au Au Au Bi Bi Bi Bi Bi Bi Bi Bi Bi Bi Bi Bi Bi Bi Bi Bi Bi Bi", "substrate_atoms": 35, "positions_from_the_learned_potential_A": [[-4.36, -0.84, 6.84], [-4.36, -2.52, 9.27], [-2.91, -1.68, 11.64], [-4.36, -0.84, 14.01], [-4.35, -2.52, 16.45], [-5.81, 1.68, 6.84], [-5.81, -0.0, 9.27], [-4.36, 0.84, 11.64], [-5.81, 1.68, 14.02], [-5.83, -0.01, 16.43], [-2.91, 1.68, 6.84], [-2.91, -0.0, 9.27], [-1.45, 0.84, 11.64], [-2.9, 1.68, 14.02], [-2.89, 0.03, 16.42], [-4.36, 4.19, 6.84], [-4.36, 2.51, 9.27], [-2.91, 3.36, 11.64], [-4.37, 4.2, 14.02], [-4.36, 2.51, 16.45], [-5.81, -3.36, 6.84], [-1.45, 7.55, 9.27], [-5.81, 3.36, 11.64], [-5.81, -3.35, 14.03], [-7.25, 2.51, 16.4], [-1.45, 4.19, 6.84], [-1.45, 2.51, 9.27], [-5.81, -1.68, 11.64], [-1.45, 4.2, 14.02], [-1.43, 2.51, 16.44], [-1.45, -0.84, 6.84], [-2.91, 5.03, 9.27], [-1.45, 5.88, 11.64], [-1.45, -0.84, 14.02], [-2.92, 5.06, 16.42], [-3.81, -3.19, 29.0], [-4.78, 1.85, 27.36], [-5.74, -4.87, 24.76], [-3.82, -3.2, 23.11], [-1.88, -1.55, 20.74], [-5.74, -4.87, 19.2], [-6.72, 0.16, 29.0], [-6.24, -2.35, 27.36], [-2.84, 3.52, 24.76], [-6.72, 0.17, 23.11], [-4.72, 1.82, 20.71], [-2.82, 3.51, 18.98], [-2.36, 1.0, 29.0], [-1.88, -1.51, 27.36], [-4.29, -0.68, 24.76], [-2.35, 1.0, 23.11], [-6.22, -2.31, 20.75], [-4.28, -0.69, 18.98]], "relaxed_positions_A": [[-4.36, -0.84, 6.84], [-4.36, -2.52, 9.27], [-2.91, -1.68, 11.64], [-4.35, -0.83, 13.98], [-4.32, -2.52, 16.39], [-5.81, 1.68, 6.84], [-5.81, -0.0, 9.27], [-4.36, 0.84, 11.64], [-5.8, 1.69, 14.0], [-5.82, 0.0, 16.38], [-2.91, 1.68, 6.84], [-2.91, -0.0, 9.27], [-1.45, 0.84, 11.64], [-2.9, 1.69, 13.99], [-2.87, 0.05, 16.38], [-4.36, 4.19, 6.84], [-4.36, 2.51, 9.27], [-2.91, 3.36, 11.64], [-4.35, 4.21, 13.99], [-4.35, 2.52, 16.4], [-5.81, -3.36, 6.84], [-1.45, 7.55, 9.27], [-5.81, 3.36, 11.64], [-5.81, -3.34, 14.0], [-7.24, 2.53, 16.36], [-1.45, 4.19, 6.84], [-1.45, 2.51, 9.27], [-5.81, -1.68, 11.64], [-1.44, 4.21, 13.99], [-1.41, 2.53, 16.4], [-1.45, -0.84, 6.84], [-2.91, 5.03, 9.27], [-1.45, 5.88, 11.64], [-1.44, -0.83, 14.0], [-2.89, 5.07, 16.39], [-3.82, -3.22, 29.03], [-4.79, 1.82, 27.38], [-5.76, -4.9, 24.79], [-3.83, -3.22, 23.13], [-1.91, -1.6, 20.68], [-5.75, -4.9, 19.15], [-6.73, 0.14, 29.03], [-6.25, -2.38, 27.38], [-2.85, 3.49, 24.79], [-6.73, 0.15, 23.13], [-4.72, 1.78, 20.68], [-2.84, 3.47, 18.92], [-2.37, 0.98, 29.03], [-1.89, -1.54, 27.38], [-4.3, -0.7, 24.79], [-2.36, 0.97, 23.13], [-6.24, -2.33, 20.69], [-4.29, -0.72, 18.92]], "largest_force_eV_per_A": 0.013}, "run_times": ["structure search with the learned potential PET-MAD and D3 (53 atoms): 67 s on 16 vCPUs (AMD EPYC).", "r²SCAN+rVV10 relaxation of a slab in our DFT code, 3 runs (18 to 53 atoms): 26 to 187 s each on 16 vCPUs (Intel Xeon).", "r²SCAN+rVV10 single point of a slab in our DFT code, 3 runs (18 to 53 atoms): 47 to 332 s each on 16 vCPUs (AMD EPYC)."]}